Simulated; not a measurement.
{"film": "amorphous HfO₂", "guest": "Pb", "charge": "+2", "method": "Plane-wave PAW DFT in our DFT code, at Γ, in fixed periodic cells with one added atom of the guest. Many starts were proposed by a learned potential, and r²SCAN found every structure here, with a cutoff of 330 eV, coarse grids and a held total spin. Energies are single points at those structures, with a free spin and the program's search for lower electronic states, in r²SCAN, r²SCAN+rVV10 and PBEsol at 570 eV, and in HSE06 and DD-PBE0 at 510 eV. (The cutoffs are smooth, and the program's warnings quote their upper ends, 10% higher.) Another method may prefer another site, spin or path than r²SCAN's. DD-PBE0 is PBE0 with 1/ε∞ of exact exchange, here 0.23. A full shell with a wide gap was tested for a magnetic state only in r²SCAN. There is no spin–orbit coupling, and no thermal or zero-point term. A cell's highest filled and lowest empty Kohn–Sham levels are given where they lie at the guest, shifted for its images, which can put them outside the gap.", "cells": "The film is modelled by 6 periodic cells, with no surface, which were chosen from 12 for a low energy and a wide gap. First the learned potential PET-MAD-S 1.6 quenched them from the melt at a median rate of about 70 K/ps, with springs to keep hot anions from pairing. r²SCAN, in an earlier build of our DFT code, then aged each by keeping whichever of over 100 local disturbances lowered it, and r²SCAN+rVV10 relaxed it to zero stress. This record uses 4 of them.", "check_against_measurements": "This film and charge haven't been checked. In the method's main check, which it missed, singly charged ions' barriers in SiO₂ and As₂Se₃ were about a quarter too low. Six looser comparisons were from 56% too low to 31% too high, and four disputed or doubtful measurements were missed by factors of 2 to 9.", "known_errors": "Cells' barriers scatter by a median 21% of their mean. A missed chain leaves a barrier too high, and a missed site too low. Searched twice as hard from another seed, 11 barriers under 2.8 eV moved by a mean of 7% (37% at worst). Higher ones are usually too high: 11 moved by a mean of 12% (39% at worst), mostly downwards. The RPA, at r²SCAN's structures, differed from 113 full shells' barriers by a mean of 4%, and VASP's r²SCAN from 14 barriers by 1%. In cells four times as large, 9 barriers at charge +1 moved by a mean of 1.4%, and 3 other saddles weren't found again. Real films have rarer and deeper traps, and other defects, than a few small cells do.", "film_alone": {"atoms_in_a_cell": {"Hf": 36, "O": 72}, "density_g_per_cm3": 9.71, "r²SCAN_permittivity_at_Γ_as_a_median_of_three_cells": {"static": 19.0, "optical": 4.43}, "gap_at_Γ_eV": {"r²SCAN": 4.46, "r²SCAN+rVV10": 4.43, "PBEsol": 3.91, "HSE06": 5.57, "DD-PBE0": 6.14}}, "definitions": "A cell's barrier is the highest top on the lowest chain of hops found that takes the guest from its lowest site to a site at least 10 Å away, and counts from the lowest site. The search, in r²SCAN, pulled the guest from the low sites in many directions, ran elastic bands between some of them, converged the saddles that mattered, and relaxed to both sides of each. The other methods were run only at the first site and r²SCAN's one or two highest tops, so they can miss their own highest. It's that atom's own barrier, with no field and no other defect. The charge is the whole cell's, and the barrier has no correction for its images. The film's strain energy is that of its atoms as they stand, with the guest taken away, over the untouched film. Its lasting change compares the last site with the first, each emptied and relaxed. Two of the film's atoms count as bonded up to 0.33 Å over their covalent radii's sum, unless both are Si, Ge, B or P and they share two or more N, O or C neighbours. A bond is listed as broken or made only if their distance also changes by over 0.5 Å, and a metal's contacts with metals, Si or Ge aren't listed.", "this_charge's_mean_energy_over_the_stablest_at_mid-gap_eV": {"r²SCAN": 0.0, "HSE06": 0.0}, "methods_spread_percent_of_r²SCAN's": 10, "methods_agree_on_the_cells'_order": false, "by_cell": {"cell 1": {"search": "7 paths that a learned potential proposed, 556 pulls and 25 bands met 143 sites and 46 converged saddles, in 19,083 force calls, of which the last 4,654 gained little or nothing. It had gone on from a lower site that was found after it first ended.", "r²SCAN": {"lowest_site": {"film's_bonds_changed": {"broken": {"Hf–O": 10}, "made": {"Hf–O": 8}}, "neighbours_Å": "O 2.17, O 2.43, O 2.43, O 2.62, Hf 2.96", "guest's_Bader_charge_e": 1.33, "cell's_moment_μB": 0, "film's_strain_energy_eV": 2.11, "atoms_within_3.6_Å_of_the_guest_xyz": "O 1.57 -1.17 0.93; O -1.15 -1.84 1.09; O 1.05 -0.76 -2.06; O 1.22 1.77 1.49; O 0.40 2.10 -1.77; O -2.70 0.83 -0.21; O -1.33 -2.08 -1.64; Hf -1.65 2.08 -1.32; O -0.84 2.92 0.42; Hf 0.49 -1.85 2.50; O 3.12 0.38 -0.31; O -1.91 0.09 -2.63; Hf 2.80 -1.53 -1.05; O -1.81 1.28 2.62; Hf 1.19 3.24 -0.21; Hf -0.82 -3.44 -0.20; Hf 1.72 1.03 -2.98"}, "highest_top": {"distance_from_the_lowest_site_Å": 3.0, "film's_bonds_changed_since_then": {"broken": {"Hf–O": 12}, "made": {"Hf–O": 14}}, "neighbours_Å": "O 2.14, O 2.25, O 2.26, O 2.40", "guest's_Bader_charge_e": 1.39, "cell's_moment_μB": 0, "highest_filled_level": {"over_the_film's_valence_edge_eV": 1.03, "share_on_the_guest": 0.26}, "film's_strain_energy_eV": 7.45, "atoms_within_3.6_Å_of_the_guest_xyz": "O -1.70 -1.10 0.70; O 2.22 -0.34 0.22; O -0.82 2.05 0.47; O -0.24 1.19 -2.07; O 0.43 -2.41 1.76; O 1.87 2.05 1.33; O -2.04 -1.43 -2.01; O 0.65 0.70 3.06; O 1.54 2.65 -1.11; Hf -1.98 2.34 -1.14; Hf 1.82 1.15 -2.53; Hf 2.59 0.25 2.10; Hf -1.11 -0.20 -3.27; Hf -1.54 -2.19 2.35"}, "hops": [{"top_eV": 4.43, "neighbours_at_the_top_Å": "O 2.14, O 2.25, O 2.26, O 2.40", "next_site_eV": 3.26, "neighbours_there_Å": "O 2.17, O 2.22, O 2.37, O 2.45, O 2.66, Hf 3.00", "guest_moves_Å": 3.8, "film's_largest_move_Å": 2.9, "lesser_sites_passed": 6}, {"top_eV": 3.66, "neighbours_at_the_top_Å": "O 2.17, O 2.27, O 2.47, O 2.59, O 2.59, Hf 3.07", "next_site_eV": 2.24, "neighbours_there_Å": "O 2.34, O 2.35, O 2.35, O 2.64, O 2.67, O 2.68", "guest_moves_Å": 2.1, "film's_largest_move_Å": 2.1, "lesser_sites_passed": 2}, {"top_eV": 3.81, "neighbours_at_the_top_Å": "O 2.15, O 2.32, O 2.39, O 2.43", "next_site_eV": 1.38, "neighbours_there_Å": "O 2.23, O 2.41, O 2.45, O 2.45, O 2.54, O 2.65", "guest_moves_Å": 1.5, "film's_largest_move_Å": 1.8, "lesser_sites_passed": 1}, {"top_eV": 3.04, "neighbours_at_the_top_Å": "O 2.15, O 2.31, O 2.38, O 2.55, O 2.58, O 2.62, Hf 2.96", "next_site_eV": 2.56, "neighbours_there_Å": "O 2.08, O 2.21, O 2.35, O 2.69, O 2.70, Hf 2.85, Hf 3.03", "guest_moves_Å": 2.5, "film's_largest_move_Å": 1.3, "lesser_sites_passed": 1}, {"top_eV": 3.57, "neighbours_at_the_top_Å": "O 2.11, O 2.15, O 2.29, O 2.64, Hf 2.88", "next_site_eV": 2.3, "neighbours_there_Å": "O 2.19, O 2.23, O 2.25, O 2.50", "guest_moves_Å": 0.5, "film's_largest_move_Å": 2.4}, {"top_eV": 3.4, "neighbours_at_the_top_Å": "O 2.32, O 2.42, O 2.63, O 2.64, Hf 2.96", "next_site_eV": 2.85, "neighbours_there_Å": "O 2.24, O 2.33, O 2.45, O 2.56, O 2.65, Hf 2.94", "guest_moves_Å": 2.8, "film's_largest_move_Å": 1.1}], "film's_bonds_changed_at_the_end": {"broken": {"Hf–O": 14}, "made": {"Hf–O": 14}}, "lasting_change_in_the_film_eV": 2.79}}, "cell 2": {"search": "4 paths that a learned potential proposed, 304 pulls and 12 bands met 150 sites and 39 converged saddles, in 17,974 force calls, of which the last 1,861 gained little or nothing.", "r²SCAN": {"lowest_site": {"film's_bonds_changed": {"broken": {"Hf–O": 27}, "made": {"Hf–O": 32}}, "neighbours_Å": "O 2.26, O 2.29, O 2.36, O 2.65", "guest's_Bader_charge_e": 1.35, "cell's_moment_μB": 0, "film's_strain_energy_eV": 0.45, "atoms_within_3.6_Å_of_the_guest_xyz": "O -0.21 -1.85 -1.28; O -1.96 0.51 -1.06; O 0.19 -1.93 1.34; O 1.83 0.34 -1.89; O 2.46 -1.19 0.14; O -0.77 0.58 2.75; O -2.46 1.83 1.34; Hf -2.02 2.53 -0.89; Hf 0.85 -1.31 -3.04; Hf 3.37 0.62 -0.29; Hf 2.10 -1.65 2.22; Hf -0.54 2.65 2.27; O 3.00 0.33 1.88; Hf 0.90 -3.43 -0.35"}, "highest_top": {"distance_from_the_lowest_site_Å": 11.3, "film's_bonds_changed_since_then": {"broken": {"Hf–O": 30}, "made": {"Hf–O": 26}}, "neighbours_Å": "O 2.10, O 2.38, O 2.46, O 2.47, O 2.48, O 2.48, Hf 2.92, Hf 3.08", "guest's_Bader_charge_e": 1.29, "cell's_moment_μB": 0, "highest_filled_level": {"over_the_film's_valence_edge_eV": -0.16, "share_on_the_guest": 0.2}, "film's_strain_energy_eV": 5.17, "atoms_within_3.6_Å_of_the_guest_xyz": "O -1.26 0.26 -1.66; O -1.58 -1.77 0.28; O 1.13 -1.90 -1.09; O -1.83 1.03 1.32; O 0.10 2.47 -0.23; O 2.10 0.77 -1.08; O 2.36 0.64 1.54; Hf 2.75 -1.00 -0.09; Hf -1.89 2.29 -0.28; Hf 1.15 -0.51 2.81; O 1.77 -2.06 1.60; O -0.67 -1.58 2.65; Hf -2.46 -0.80 1.89; Hf 2.36 2.36 0.16; Hf -0.24 -3.16 1.12; Hf -0.39 -1.04 -3.19; O 0.50 1.37 3.18; O 1.49 -0.39 -3.21"}, "hops": [{"top_eV": 3.34, "neighbours_at_the_top_Å": "O 2.30, O 2.37, O 2.51, O 2.52, O 2.62, O 2.71", "next_site_eV": 2.39, "neighbours_there_Å": "O 2.30, O 2.37, O 2.44, O 2.51, O 2.64, O 2.65", "guest_moves_Å": 0.5, "film's_largest_move_Å": 3.4, "lesser_sites_passed": 1}, {"top_eV": 4.4, "neighbours_at_the_top_Å": "O 2.24, O 2.29, O 2.48, Hf 2.99", "next_site_eV": 3.1, "neighbours_there_Å": "O 2.21, O 2.26, O 2.33, O 2.34, O 2.68, Hf 2.80", "guest_moves_Å": 2.6, "film's_largest_move_Å": 2.2, "lesser_sites_passed": 1}, {"top_eV": 5.21, "neighbours_at_the_top_Å": "O 2.21, O 2.34, O 2.48, O 2.50, O 2.54, Hf 2.91", "next_site_eV": 2.39, "neighbours_there_Å": "O 2.22, O 2.22, O 2.37, O 2.53, O 2.58, Hf 3.08", "guest_moves_Å": 6.4, "film's_largest_move_Å": 1.0}, {"top_eV": 4.04, "top_is": "the highest point of a pull or a band, as no saddle converged", "neighbours_at_the_top_Å": "O 2.14, O 2.20, O 2.51, O 2.53, O 2.64", "next_site_eV": 2.33, "neighbours_there_Å": "O 2.21, O 2.35, O 2.39, O 2.62, O 2.63", "guest_moves_Å": 2.0, "film's_largest_move_Å": 1.5}, {"top_eV": 2.95, "neighbours_at_the_top_Å": "O 2.24, O 2.32, O 2.44, O 2.47, O 2.57, O 2.61, Hf 3.39", "next_site_eV": 2.08, "neighbours_there_Å": "O 2.31, O 2.35, O 2.43, O 2.46, O 2.52", "guest_moves_Å": 0.6, "film's_largest_move_Å": 1.3}, {"neighbours_at_the_top_Å": "O 2.10, O 2.38, O 2.46, O 2.47, O 2.48, O 2.48, Hf 2.92, Hf 3.08", "next_site_eV": 4.92, "neighbours_there_Å": "O 2.19, O 2.33, O 2.43, O 2.48, O 2.54, O 2.66", "guest_moves_Å": 4.9, "film's_largest_move_Å": 2.4, "lesser_sites_passed": 6}], "film's_bonds_changed_at_the_end": {"broken": {"Hf–O": 30}, "made": {"Hf–O": 23}}, "lasting_change_in_the_film_eV": 3.42}}, "cell 3": {"search": "4 paths that a learned potential proposed, 175 pulls and 8 bands met 96 sites and 28 converged saddles, in 8,957 force calls, of which the last 4,789 gained little or nothing.", "r²SCAN": {"lowest_site": {"film's_bonds_changed": "none", "neighbours_Å": "O 2.31, O 2.37, O 2.52, O 2.62", "guest's_Bader_charge_e": 1.39, "cell's_moment_μB": 0, "film's_strain_energy_eV": 1.44, "atoms_within_3.6_Å_of_the_guest_xyz": "O 0.78 -2.11 0.51; O -1.72 -1.10 1.20; O -1.78 -0.57 -1.70; O 0.70 0.86 -2.37; O 1.19 0.80 2.39; O -1.32 1.33 2.10; O 0.52 2.92 0.39; O 2.58 1.81 -0.51; Hf 0.99 2.64 -1.64; Hf 0.01 -2.17 2.57; Hf -2.68 1.39 -1.77; Hf 2.31 2.21 1.46; Hf -3.08 -1.69 -0.19; O -1.10 2.72 -2.03"}, "highest_top": {"distance_from_the_lowest_site_Å": 5.4, "film's_bonds_changed_since_then": {"broken": {"Hf–O": 2}, "made": {"Hf–O": 1}}, "neighbours_Å": "O 2.22, O 2.36, O 2.43, O 2.46, O 2.48, O 2.64, Hf 2.78, Hf 2.92", "guest's_Bader_charge_e": 1.22, "cell's_moment_μB": 0, "highest_filled_level": {"over_the_film's_valence_edge_eV": -0.19, "share_on_the_guest": 0.17}, "lowest_empty_level": {"over_the_film's_valence_edge_eV": 3.3, "share_on_the_guest": 0.25}, "film's_strain_energy_eV": 3.41, "atoms_within_3.6_Å_of_the_guest_xyz": "O 0.39 2.19 0.00; O 1.99 0.51 1.15; O -0.40 -0.12 -2.39; O -1.94 1.28 -0.81; O -0.19 0.09 2.47; O 1.04 -2.40 0.41; Hf 1.28 -1.31 2.09; Hf 0.56 -2.13 -1.91; Hf -0.29 2.06 -2.06; O -1.36 -2.35 -1.22; O -2.92 -0.89 0.36; O 2.28 -1.00 -1.88; Hf 0.58 2.07 2.27; Hf -2.72 0.88 1.31; Hf -2.55 -0.62 -1.84; O 2.04 1.81 -1.99; O -1.49 2.36 1.97"}, "hops": [{"top_eV": 4.88, "neighbours_at_the_top_Å": "O 2.07, O 2.28, O 2.50", "next_site_eV": 3.41, "neighbours_there_Å": "O 2.11, O 2.27, O 2.44, O 2.56, O 2.70", "guest_moves_Å": 5.3, "film's_largest_move_Å": 2.3, "lesser_sites_passed": 3}, {"neighbours_at_the_top_Å": "O 2.22, O 2.36, O 2.43, O 2.46, O 2.48, O 2.64, Hf 2.78, Hf 2.92", "next_site_eV": 3.59, "neighbours_there_Å": "O 2.18, O 2.29, O 2.38, O 2.44, Hf 2.89", "guest_moves_Å": 4.3, "film's_largest_move_Å": 2.3, "lesser_sites_passed": 3}, {"top_eV": 4.55, "neighbours_at_the_top_Å": "O 2.19, O 2.34, O 2.42, O 2.43, O 2.44", "next_site_eV": 3.85, "neighbours_there_Å": "O 2.26, O 2.33, O 2.37, O 2.40, O 2.51", "guest_moves_Å": 1.0, "film's_largest_move_Å": 1.8, "lesser_sites_passed": 1}, {"top_eV": 5.44, "neighbours_at_the_top_Å": "O 2.23, O 2.38, O 2.39, O 2.48, O 2.59", "next_site_eV": 2.84, "neighbours_there_Å": "O 2.21, O 2.23, O 2.37, O 2.42, O 2.63, Hf 3.00, Hf 3.01", "guest_moves_Å": 4.7, "film's_largest_move_Å": 1.7, "lesser_sites_passed": 3}, {"top_eV": 3.92, "neighbours_at_the_top_Å": "O 2.38, O 2.42, O 2.48, O 2.49, O 2.52, O 2.58", "next_site_eV": 2.64, "neighbours_there_Å": "O 2.14, O 2.54, O 2.61, O 2.62, O 2.69, Hf 3.06", "guest_moves_Å": 1.5, "film's_largest_move_Å": 1.7, "lesser_sites_passed": 4}, {"top_eV": 4.86, "neighbours_at_the_top_Å": "O 2.37, O 2.45, O 2.46, O 2.49, O 2.49, O 2.61", "next_site_eV": 2.99, "neighbours_there_Å": "O 2.27, O 2.31, O 2.35, O 2.44", "guest_moves_Å": 2.2, "film's_largest_move_Å": 1.6}], "film's_bonds_changed_at_the_end": {"broken": {"Hf–O": 14}, "made": {"Hf–O": 11}}, "lasting_change_in_the_film_eV": 2.29}}, "cell 4": {"search": "6 paths that a learned potential proposed, 161 pulls and 7 bands met 128 sites and 27 converged saddles, in 10,209 force calls, of which the last 5,103 gained little or nothing.", "r²SCAN": {"lowest_site": {"film's_bonds_changed": {"broken": {"Hf–O": 16}, "made": {"Hf–O": 17}}, "neighbours_Å": "O 2.25, O 2.27, O 2.47, O 2.60", "guest's_Bader_charge_e": 1.4, "cell's_moment_μB": 0, "highest_filled_level": {"over_the_film's_valence_edge_eV": -0.31, "share_on_the_guest": 0.18}, "film's_strain_energy_eV": 1.21, "atoms_within_3.6_Å_of_the_guest_xyz": "O 1.86 -0.24 -1.23; O -1.09 1.72 -1.00; O -1.00 -1.97 -1.10; O 1.40 2.19 0.11; O -0.82 -2.28 1.55; O 1.79 -1.14 2.00; O -1.27 0.23 2.86; Hf 1.05 -2.95 1.19; Hf -0.32 3.40 -0.12; Hf 2.91 1.62 -1.25; Hf 0.97 0.10 3.43"}, "highest_top": {"distance_from_the_lowest_site_Å": 6.8, "film's_bonds_changed_since_then": {"broken": {"Hf–O": 20}, "made": {"Hf–O": 18}}, "neighbours_Å": "O 2.15, O 2.28, O 2.32, O 2.49, O 2.58, Hf 2.78", "guest's_Bader_charge_e": 1.31, "cell's_moment_μB": 0, "highest_filled_level": {"over_the_film's_valence_edge_eV": -0.11, "share_on_the_guest": 0.19}, "lowest_empty_level": {"over_the_film's_valence_edge_eV": 3.64, "share_on_the_guest": 0.21}, "film's_strain_energy_eV": 4.73, "atoms_within_3.6_Å_of_the_guest_xyz": "O 1.17 -1.40 -1.14; O -1.74 -0.37 -1.43; O -1.07 -1.94 0.67; O 0.85 2.30 0.45; O 0.63 0.97 -2.31; O -0.83 0.07 2.60; Hf -0.92 1.94 1.78; O 2.14 -0.92 1.69; Hf -0.46 -0.89 -2.90; Hf -2.92 -1.37 -0.12; Hf 3.01 -1.34 -0.12; Hf 2.08 2.25 -1.26; Hf 0.44 -3.30 -0.34; O -0.60 -2.80 -2.04; O 3.34 0.58 -0.96; O -1.90 2.97 0.27; Hf -0.88 -2.01 2.80"}, "hops": [{"top_eV": 2.73, "neighbours_at_the_top_Å": "O 2.29, O 2.42, O 2.52, O 2.52", "next_site_eV": 1.7, "neighbours_there_Å": "O 2.25, O 2.39, O 2.45", "guest_moves_Å": 0.4, "film's_largest_move_Å": 1.8, "lesser_sites_passed": 1}, {"top_eV": 5.11, "neighbours_at_the_top_Å": "O 2.13, O 2.15, O 2.50, Hf 2.88", "next_site_eV": 3.25, "neighbours_there_Å": "O 2.25, O 2.39, O 2.43, O 2.46, O 2.49, O 2.50", "guest_moves_Å": 3.3, "film's_largest_move_Å": 2.1, "lesser_sites_passed": 2}, {"top_eV": 5.38, "neighbours_at_the_top_Å": "O 2.32, O 2.33, O 2.45, O 2.48", "next_site_eV": 4.2, "neighbours_there_Å": "O 2.27, O 2.42, O 2.47, O 2.48, O 2.59", "guest_moves_Å": 2.2, "film's_largest_move_Å": 1.6}, {"top_eV": 5.17, "neighbours_at_the_top_Å": "O 2.20, O 2.55, O 2.59, O 2.62, Hf 3.03", "next_site_eV": 4.87, "neighbours_there_Å": "O 2.30, O 2.34, O 2.37, O 2.38, O 2.70, Hf 2.98", "guest_moves_Å": 2.8, "film's_largest_move_Å": 1.2}, {"top_eV": 5.69, "neighbours_at_the_top_Å": "O 2.15, O 2.28, O 2.32, O 2.49, O 2.58, Hf 2.78", "next_site_eV": 3.81, "neighbours_there_Å": "O 2.28, O 2.38, O 2.45, O 2.45, O 2.52, O 2.68, Hf 2.90", "guest_moves_Å": 1.4, "film's_largest_move_Å": 2.1, "lesser_sites_passed": 2}, {"top_eV": 5.3, "neighbours_at_the_top_Å": "O 2.13, O 2.33, O 2.33, O 2.49, Hf 2.93", "next_site_eV": 1.97, "neighbours_there_Å": "O 2.40, O 2.41, O 2.49, O 2.51, Hf 3.13", "guest_moves_Å": 4.9, "film's_largest_move_Å": 1.5}], "film's_bonds_changed_at_the_end": {"broken": {"Hf–O": 19}, "made": {"Hf–O": 19}}, "lasting_change_in_the_film_eV": 0.18}}}, "doubts": ["Some of these results are doubtful; see the notes after them."], "notes_on_the_results": {"doubts": ["In cell 1 the guest leaves the film damaged, so a lower way probably exists, which may be a collective one.", "In cell 2 the guest leaves the film damaged, so a lower way probably exists, which may be a collective one.", "The search in cell 2 was still finding lower chains or sites near its end.", "In cell 3 the guest leaves the film damaged, so a lower way probably exists, which may be a collective one."]}, "run_times": ["further relaxations at one charge, in r²SCAN at the searches' cutoff, in our DFT code, 4 runs (109 atoms): 62 to 73 s each on one H100.", "a stretch of the search for hops, in r²SCAN at the searches' cutoff, in our DFT code, 10 runs (109 atoms): 365 to 1,836 s each on one H100.", "searches for saddles and their ends with a learned potential, and not DFT, 10 runs (109 atoms): 372 to 913 s each on one shared H100.", "saddles from proposed paths, in r²SCAN at the searches' cutoff, in our DFT code, 5 runs (109 atoms): 81 to 158 s each on one H100.", "bands that could complete a lower chain, in r²SCAN at the searches' cutoff, in our DFT code, 3 runs (109 atoms): 20 to 30 s each on one H100.", "relaxations of the film with the guest taken out, in r²SCAN at the searches' cutoff, in our DFT code, 5 runs (108 atoms): 338 to 649 s each on 4 vCPUs (AMD EPYC 9755).", "single points in r²SCAN, with the search for lower states, in our DFT code, 17 runs (108 to 109 atoms): 186 to 1,163 s each on 8 vCPUs (AMD EPYC 9755).", "single points in r²SCAN, then r²SCAN+rVV10, then PBEsol, with the search for lower states, in our DFT code, 8 runs (109 atoms): 207 to 316 s each on 8 vCPUs (AMD EPYC 9755).", "single points in HSE06, then DD-PBE0, with the search for lower states, in our DFT code, 8 runs (109 atoms): 19 to 31 s each on one H100."]}